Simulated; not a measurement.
{"material": "SrSnO₃/KTa₀.₂₅Nb₀.₇₅O₃ on KTaO₃(001)", "family": "junctions of perovskite oxides", "design": {"substrate": "KTaO3", "face": "001", "first": "SrSnO3", "second": "KTa0.25Nb0.75O3"}, "junction": "SrSnO₃/KTa₀.₂₅Nb₀.₇₅O₃ on KTaO₃(001)", "structure": "perovskite", "substrate": "KTaO₃", "face": "(001)", "method": {"program": "dft", "version": "0.2.0 for most permittivities and relaxations of superlattices", "settings": "PAW at 520 eV. Each layer is relaxed in r²SCAN as a strained bulk crystal. Its band edges are those of a dielectric-dependent hybrid, which is PBE0 with its share of exact exchange set once to the inverse of the layer's electronic permittivity in r²SCAN. r²SCAN adds the shifts from a finer k-mesh and from spin–orbit coupling. The potentials at the atoms of an r²SCAN superlattice line up the two layers, whose middles are held while the interfaces relax, and the barriers are the mean of its two interfaces'."}, "check_against_measurements": {"summary": "The barrier for holes was compared with five measured junctions (Schafranek et al., 2011; Treske et al., 2015; Baniecki et al., 2017; Kim et al., 2019; Hoffmann et al., 2026), which are too few for a verdict. Two of the five are photoemission values that their authors think 0.3 and 0.4 eV too small, and two more junctions were left out since laboratories disagree. Its mean error was 0.58 eV in a value, more than the measured values' mean size of 0.34 eV, and 0.43 eV in a change between two junctions, which beats predicting no change (0.73 eV) only through one of the five. Two barriers calculated as 1.1 eV were measured as 0.16 and 0.30 eV, and one calculated as −0.54 eV as 0.15 eV. HSE06, which hadn't been chosen beforehand, did better on the same five, with 0.37 eV in a value and 0.16 eV in a change. The barrier for electrons did worse than predicting no change, with a mean error of 1.2 eV on six junctions, whose values were derived from valence offsets and gaps, or from tunnelling fits that their authors call underestimates (Kim et al., 2017 and 2019; Cho et al., 2021). Alloys and the gaps are unchecked.", "properties": {"barrier for holes": {"bar": "missed, with too few cases, an error in a change of 0.43 eV, against a bar of 0.35 and 0.73 for predicting no change, and an error in a value of 0.58 eV, against a bar of 0.17", "least_change_taken_as_resolved": "0.75 eV"}}, "failed": {"barrier for electrons": "an error in a change of 0.83 eV, against a bar of 0.13 and 0.27 for predicting no change"}}, "warnings": "An alloy is one small ordered cell, the interfaces are undoped, and the atoms don't vibrate. Whether a layer could be grown, or would relax its strain, separate or take another structure, is untested. Each bulk layer keeps a centre of inversion, so a ferroelectric is calculated unpolarised. The superlattice's free planes can polarise. In five junctions with a titanate, barring their moves in the plane changed the r²SCAN line-up by up to 0.05 eV. Relaxed in the DFT code's r²SCAN, eleven alloys' lattice constants lay from 0.1% below to 0.8% above the interpolated ones, so an alloy's strains can be out by that much. Two B cations in equal amounts are in rock-salt order, whose gap may be far from a random alloy's. The layers share an AO plane at one interface and a BO₂ plane at the other, and the barriers are the mean of the two. Those planes leave no charge even where the cations' valences differ, so any electron gas is left out.", "definitions": "The barrier for electrons is the second layer's conduction edge less the first's, and that for holes is the first's valence edge less the second's. Of the four methods, the last is the result, and the only one that the check against measurements speaks of. The substrate only sets the lattice in the plane. Strain is positive under tension, against a lattice that in an alloy is interpolated linearly between calculated ones.", "barriers_from_the_first_layer_into_the_second_eV": {"r²SCAN": {"electrons": -0.779, "holes": -0.053}, "HSE06": {"electrons": -0.702, "holes": -0.171}, "dielectric-dependent hybrid": {"electrons": -0.865, "holes": -0.613}, "that hybrid with spin–orbit coupling": {"electrons": -0.889, "holes": -0.618}}, "calculated_alignment": "straddling (type I)", "layers": [{"material": "SrSnO₃", "is_an_ordered_model_of_an_alloy": false, "strains_along_the_cell_vectors_in_the_plane_percent": [-1.4, -1.4], "principal_strains_in_the_plane_percent": [-1.4, -1.4], "strain_along_the_growth_percent": 1.14, "mean_bonds_A": {"Sn–O": 2.05}, "mean_B_O_B_angles_degrees": {"in the plane": 156.6, "across the plane": 160.6}, "electronic_permittivity_r2scan": 3.94, "share_of_exact_exchange": 0.254, "orbitals_of_the_edges_r2scan": {"valence": {"O 2p": 0.992, "Sr 4p": 0.005}, "conduction": {"O 2s": 0.244, "O 2p": 0.196, "Sn 5s": 0.459, "Sr 4s": 0.008, "Sr 5s": 0.093}}, "gap_eV": {"r²SCAN": 2.829, "HSE06": 3.758, "dielectric-dependent hybrid": 4.525, "that hybrid with spin–orbit coupling": 4.53}, "structure_before_relaxing_A": {"symbols": ["O", "O", "O", "O", "O", "O", "O", "O", "O", "O", "O", "O", "Sn", "Sn", "Sn", "Sn", "Sr", "Sr", "Sr", "Sr"], "cell": [[5.643, 0.0, 0.0], [0.0, 5.643, 0.0], [0.0, 0.0, 8.162655]], "positions": [[1.269675, 1.551825, -0.204055], [4.091175, 1.269675, 0.204055], [1.551825, 4.373325, -0.204055], [4.373325, 4.091175, 0.204055], [0.282166, 0.0, 2.040664], [2.539334, 2.8215, 2.040664], [1.269675, 1.551825, 4.285382], [4.091175, 1.269675, 3.877272], [1.551825, 4.373325, 4.285382], [4.373325, 4.091175, 3.877272], [-0.282166, 0.0, 6.121991], [3.103666, 2.8215, 6.121991], [0.0, 0.0, 0.0], [2.8215, 2.8215, 0.0], [0.0, 0.0, 4.081327], [2.8215, 2.8215, 4.081327], [2.8215, 0.0, 2.040664], [0.0, 2.8215, 2.040664], [2.8215, 0.0, 6.121991], [0.0, 2.8215, 6.121991]]}, "structure_after_relaxing_A": {"symbols": ["O", "O", "O", "O", "O", "O", "O", "O", "O", "O", "O", "O", "Sn", "Sn", "Sn", "Sn", "Sr", "Sr", "Sr", "Sr"], "cell": [[5.643, 0.0, 0.0], [0.0, 5.643, 0.0], [0.0, 0.0, 8.186192]], "positions": [[1.186741, 1.63343, 7.92044], [4.008241, 1.18807, 0.265752], [1.634759, 4.45493, 7.92044], [4.456259, 4.00957, 0.265752], [0.343443, 0.062796, 2.046548], [2.478057, 2.884296, 2.046548], [1.186741, 1.63343, 4.358848], [4.008241, 1.18807, 3.827344], [1.634759, 4.45493, 4.358848], [4.456259, 4.00957, 3.827344], [5.299557, -0.062796, 6.139644], [3.164943, 2.758704, 6.139644], [0.0, -0.0, 0.0], [2.8215, 2.8215, 0.0], [0.0, 0.0, 4.093096], [2.8215, 2.8215, 4.093096], [2.849988, -0.152127, 2.046548], [-0.028488, 2.669373, 2.046548], [2.793012, 0.152127, 6.139644], [0.028488, 2.973627, 6.139644]]}}, {"material": "KTa₀.₂₅Nb₀.₇₅O₃", "is_an_ordered_model_of_an_alloy": true, "strains_along_the_cell_vectors_in_the_plane_percent": [-0.11, -0.11], "principal_strains_in_the_plane_percent": [-0.11, -0.11], "strain_along_the_growth_percent": 0.05, "mean_bonds_A": {"Ta–O": 1.995, "Nb–O": 1.997}, "mean_B_O_B_angles_degrees": {"in the plane": 180.0, "across the plane": 180.0}, "electronic_permittivity_r2scan": 5.51, "share_of_exact_exchange": 0.181, "orbitals_of_the_edges_r2scan": {"valence": {"O 2p": 1.0}, "conduction": {"Ta 5d": 0.015, "Nb 4d": 0.985}}, "gap_eV": {"r²SCAN": 1.997, "HSE06": 2.885, "dielectric-dependent hybrid": 3.047, "that hybrid with spin–orbit coupling": 3.022}, "structure_before_relaxing_A": {"symbols": ["O", "O", "O", "O", "O", "O", "O", "O", "O", "O", "O", "O", "Ta", "Nb", "Nb", "Nb", "K", "K", "K", "K"], "cell": [[5.643, 0.0, 0.0], [0.0, 5.643, 0.0], [0.0, 0.0, 7.994096]], "positions": [[1.269675, 1.551825, -0.19985], [4.091175, 1.269675, 0.19985], [1.551825, 4.373325, -0.19985], [4.373325, 4.091175, 0.19985], [0.282154, 0.0, 1.998524], [2.539346, 2.8215, 1.998524], [1.269675, 1.551825, 4.196897], [4.091175, 1.269675, 3.797198], [1.551825, 4.373325, 4.196897], [4.373325, 4.091175, 3.797198], [-0.282154, 0.0, 5.995572], [3.103654, 2.8215, 5.995572], [0.0, 0.0, 0.0], [2.8215, 2.8215, 0.0], [0.0, 0.0, 3.997048], [2.8215, 2.8215, 3.997048], [2.8215, 0.0, 1.998524], [0.0, 2.8215, 1.998524], [2.8215, 0.0, 5.995572], [0.0, 2.8215, 5.995572]]}, "structure_after_relaxing_A": {"symbols": ["O", "O", "O", "O", "O", "O", "O", "O", "O", "O", "O", "O", "Ta", "Nb", "Nb", "Nb", "K", "K", "K", "K"], "cell": [[5.643, 0.0, 0.0], [0.0, 5.643, 0.0], [-4.5e-05, -0.000119, 7.992869]], "positions": [[1.409617, 1.409553, 7.992855], [4.233332, 1.409658, 1.5e-05], [1.409623, 4.233223, 7.992854], [4.233338, 4.233328, 1.4e-05], [1.1e-05, -1.7e-05, 1.996433], [2.821474, 2.821485, 1.998294], [1.41057, 1.410545, 3.996449], [4.232384, 1.410525, 3.996422], [1.410571, 4.232355, 3.996447], [4.232385, 4.232336, 3.99642], [5.642944, -0.000102, 5.996436], [2.821481, 2.821395, 5.994575], [-0.0, -0.0, -0.0], [2.8215, 2.8215, -0.0], [-2.3e-05, -6e-05, 3.996435], [2.821477, 2.82144, 3.996435], [2.821491, -4.1e-05, 2.001183], [-1.6e-05, 2.821469, 2.00118], [2.821464, -7.8e-05, 5.991686], [-2.9e-05, 2.821411, 5.991689]]}}], "superlattice": {"thicknesses_A": {"KTa₀.₂₅Nb₀.₇₅O₃": 22.0, "SrSnO₃": 26.6}, "atoms_held": [1, 3, 6, 8, 11, 14, 17, 20, 23, 26, 29, 31, 34, 36, 39, 42, 45, 48, 51, 53, 56, 59, 63, 66, 70, 73, 76, 79, 82, 85, 89, 92, 95, 98, 102, 105, 108, 111, 115, 118], "structure_before_relaxing_A": {"symbols": ["O", "O", "O", "O", "O", "O", "O", "O", "O", "O", "O", "O", "O", "O", "O", "O", "O", "O", "O", "O", "O", "O", "O", "O", "O", "O", "O", "O", "O", "O", "O", "O", "O", "Ta", "Ta", "Ta", "Nb", "Nb", "Nb", "Nb", "Nb", "Nb", "Nb", "Nb", "K", "K", "K", "K", "K", "K", "K", "K", "K", "K", "K", "O", "O", "O", "O", "O", "O", "O", "O", "O", "O", "O", "O", "O", "O", "O", "O", "O", "O", "O", "O", "O", "O", "O", "O", "O", "O", "O", "O", "O", "O", "O", "O", "O", "O", "O", "O", "O", "O", "O", "Sn", "Sn", "Sn", "Sn", "Sn", "Sn", "Sn", "Sn", "Sn", "Sn", "Sn", "Sn", "Sn", "Sr", "Sr", "Sr", "Sr", "Sr", "Sr", "Sr", "Sr", "Sr", "Sr", "Sr", "Sr", "Sr"], "cell": [[5.643, 0.0, 0.0], [0.0, 5.643, 0.0], [-0.000124, -0.000327, 48.585514]], "positions": [[1.409538, 1.409345, 48.5855], [1.409617, 1.409553, 7.992855], [1.409572, 1.409434, 15.985724], [4.233287, 1.409539, 7.992884], [4.233242, 1.40942, 15.985753], [1.409544, 4.233015, 48.585499], [1.409623, 4.233223, 7.992854], [1.409578, 4.233104, 15.985723], [4.233293, 4.233209, 7.992883], [4.233248, 4.23309, 15.985752], [1.1e-05, 5.642983, 1.996433], [5.642966, 5.642864, 9.989302], [5.642921, 5.642745, 17.982171], [2.821474, 2.821485, 1.998294], [2.821429, 2.821366, 9.991163], [2.821384, 2.821247, 17.984032], [1.41057, 1.410545, 3.996449], [1.410525, 1.410426, 11.989318], [1.41048, 1.410307, 19.982187], [4.232384, 1.410525, 3.996422], [4.232339, 1.410406, 11.989291], [4.232294, 1.410287, 19.98216], [1.410571, 4.232355, 3.996447], [1.410526, 4.232236, 11.989316], [1.410481, 4.232117, 19.982185], [4.232385, 4.232336, 3.99642], [4.23234, 4.232217, 11.989289], [4.232295, 4.232098, 19.982158], [5.642944, 5.642898, 5.996436], [5.642899, 5.642779, 13.989305], [2.821481, 2.821395, 5.994575], [2.821436, 2.821276, 13.987444], [2.821391, 2.821157, 21.980313], [0.0, 0.0, -0.0], [5.642955, 5.642881, 7.992869], [5.64291, 5.642762, 15.985738], [2.821455, 2.821381, 7.992869], [2.82141, 2.821262, 15.985738], [5.642977, 5.64294, 3.996435], [5.642932, 5.642821, 11.989304], [5.642887, 5.642702, 19.982173], [2.821477, 2.82144, 3.996435], [2.821432, 2.821321, 11.989304], [2.821387, 2.821202, 19.982173], [2.821491, 5.642959, 2.001183], [2.821446, 5.64284, 9.994052], [2.821401, 5.642721, 17.986921], [5.642984, 2.821469, 2.00118], [5.642939, 2.82135, 9.994049], [5.642894, 2.821231, 17.986918], [2.821464, 5.642922, 5.991686], [2.821419, 5.642803, 13.984555], [5.642971, 2.821411, 5.991689], [5.642926, 2.821292, 13.984558], [5.642881, 2.821173, 21.977427], [1.186617, 1.633103, 23.761186], [1.186617, 1.633103, 31.947378], [1.186617, 1.633103, 40.13357], [4.008117, 1.187743, 24.29269], [4.008117, 1.187743, 32.478882], [4.008117, 1.187743, 40.665074], [4.008241, 1.18807, 0.265752], [1.634635, 4.454603, 23.761186], [1.634635, 4.454603, 31.947378], [1.634635, 4.454603, 40.13357], [4.456135, 4.009243, 24.29269], [4.456135, 4.009243, 32.478882], [4.456135, 4.009243, 40.665074], [4.456259, 4.00957, 0.265752], [0.343319, 0.062469, 26.073486], [0.343319, 0.062469, 34.259678], [0.343319, 0.062469, 42.44587], [2.477933, 2.883969, 26.073486], [2.477933, 2.883969, 34.259678], [2.477933, 2.883969, 42.44587], [1.186617, 1.633103, 28.385786], [1.186617, 1.633103, 36.571978], [1.186617, 1.633103, 44.75817], [4.008117, 1.187743, 27.854282], [4.008117, 1.187743, 36.040474], [4.008117, 1.187743, 44.226666], [1.634635, 4.454603, 28.385786], [1.634635, 4.454603, 36.571978], [1.634635, 4.454603, 44.75817], [4.456135, 4.009243, 27.854282], [4.456135, 4.009243, 36.040474], [4.456135, 4.009243, 44.226666], [5.299433, 5.579877, 21.98039], [5.299433, 5.579877, 30.166582], [5.299433, 5.579877, 38.352774], [5.299433, 5.579877, 46.538966], [3.164819, 2.758377, 30.166582], [3.164819, 2.758377, 38.352774], [3.164819, 2.758377, 46.538966], [5.642876, 5.642673, 24.026938], [5.642876, 5.642673, 32.21313], [5.642876, 5.642673, 40.399322], [2.821376, 2.821173, 24.026938], [2.821376, 2.821173, 32.21313], [2.821376, 2.821173, 40.399322], [2.8215, 2.8215, -0.0], [5.642876, 5.642673, 28.120034], [5.642876, 5.642673, 36.306226], [5.642876, 5.642673, 44.492418], [2.821376, 2.821173, 28.120034], [2.821376, 2.821173, 36.306226], [2.821376, 2.821173, 44.492418], [2.849864, 5.490546, 26.073486], [2.849864, 5.490546, 34.259678], [2.849864, 5.490546, 42.44587], [5.614388, 2.669046, 26.073486], [5.614388, 2.669046, 34.259678], [5.614388, 2.669046, 42.44587], [2.792888, 0.1518, 21.98039], [2.792888, 0.1518, 30.166582], [2.792888, 0.1518, 38.352774], [2.792888, 0.1518, 46.538966], [0.028364, 2.9733, 30.166582], [0.028364, 2.9733, 38.352774], [0.028364, 2.9733, 46.538966]]}, "structure_after_relaxing_A": {"symbols": ["O", "O", "O", "O", "O", "O", "O", "O", "O", "O", "O", "O", "O", "O", "O", "O", "O", "O", "O", "O", "O", "O", "O", "O", "O", "O", "O", "O", "O", "O", "O", "O", "O", "Ta", "Ta", "Ta", "Nb", "Nb", "Nb", "Nb", "Nb", "Nb", "Nb", "Nb", "K", "K", "K", "K", "K", "K", "K", "K", "K", "K", "K", "O", "O", "O", "O", "O", "O", "O", "O", "O", "O", "O", "O", "O", "O", "O", "O", "O", "O", "O", "O", "O", "O", "O", "O", "O", "O", "O", "O", "O", "O", "O", "O", "O", "O", "O", "O", "O", "O", "O", "Sn", "Sn", "Sn", "Sn", "Sn", "Sn", "Sn", "Sn", "Sn", "Sn", "Sn", "Sn", "Sn", "Sr", "Sr", "Sr", "Sr", "Sr", "Sr", "Sr", "Sr", "Sr", "Sr", "Sr", "Sr", "Sr"], "cell": [[5.643, 0.0, 0.0], [0.0, 5.643, 0.0], [-0.000124, -0.000327, 48.585514]], "positions": [[1.420113, 1.35932, 48.374147], [1.409617, 1.409553, 7.992855], [1.402462, 1.419735, 15.973324], [4.233287, 1.409539, 7.992884], [4.23111, 1.419231, 15.993127], [1.353554, 4.237379, 48.374295], [1.409623, 4.233223, 7.992854], [1.407562, 4.242428, 15.974522], [4.233293, 4.233209, 7.992883], [4.227926, 4.242043, 15.994941], [0.066958, 5.639699, 1.974204], [5.642966, 5.642864, 9.989302], [5.671059, 5.642135, 17.977764], [2.759909, 2.812587, 2.042533], [2.821429, 2.821366, 9.991163], [2.782354, 2.81406, 17.980197], [1.408397, 1.377171, 4.023318], [1.410525, 1.410426, 11.989318], [1.436414, 1.358282, 20.056504], [4.239614, 1.376857, 3.98154], [4.232339, 1.410406, 11.989291], [4.2135, 1.379727, 19.932501], [1.404471, 4.209904, 4.026275], [1.410526, 4.232236, 11.989316], [1.421978, 4.23076, 20.044504], [4.236359, 4.208324, 3.983508], [4.23234, 4.232217, 11.989289], [4.211866, 4.233009, 19.932062], [5.633603, 5.636965, 5.999606], [5.642899, 5.642779, 13.989305], [2.829668, 2.81254, 6.001436], [2.821436, 2.821276, 13.987444], [2.938849, 2.787225, 21.922401], [-0.018679, 0.014729, 0.011078], [5.642955, 5.642881, 7.992869], [5.652634, 5.63455, 15.981947], [2.821455, 2.821381, 7.992869], [2.826415, 2.811917, 15.981945], [5.649225, 5.760257, 4.015626], [5.642932, 5.642821, 11.989304], [5.627222, 5.750738, 19.98376], [2.816856, 2.944661, 3.982392], [2.821432, 2.821321, 11.989304], [2.824696, 2.934181, 19.983946], [2.826364, 5.68392, 2.000826], [2.821446, 5.64284, 9.994052], [2.819107, 5.665461, 17.956368], [5.635157, 2.861111, 2.002676], [5.642939, 2.82135, 9.994049], [5.642868, 2.847554, 17.971384], [2.824017, 5.670134, 6.00392], [2.821419, 5.642803, 13.984555], [5.640573, 2.849522, 6.003635], [5.642926, 2.821292, 13.984558], [5.645684, 2.877783, 22.012963], [1.244388, 1.571913, 23.877113], [1.186617, 1.633103, 31.947378], [1.18169, 1.636385, 40.147036], [4.022025, 1.176759, 24.164751], [4.008117, 1.187743, 32.478882], [4.001481, 1.179687, 40.658813], [4.309711, 1.445098, -0.01026], [1.680733, 4.475152, 23.838891], [1.634635, 4.454603, 31.947378], [1.638931, 4.457486, 40.147009], [4.42776, 4.032927, 24.263533], [4.456135, 4.009243, 32.478882], [4.461531, 4.001272, 40.658996], [4.212871, 4.313563, -0.009533], [0.295829, 0.044616, 26.082143], [0.343319, 0.062469, 34.259678], [0.310662, 0.050435, 42.443366], [2.524828, 2.867244, 26.081169], [2.477933, 2.883969, 34.259678], [2.510232, 2.871718, 42.445603], [1.181885, 1.638996, 28.369175], [1.186617, 1.633103, 36.571978], [1.139253, 1.663296, 44.701116], [3.998215, 1.1727, 27.872082], [4.008117, 1.187743, 36.040474], [3.975402, 1.139153, 44.305643], [1.64708, 4.461926, 28.36985], [1.634635, 4.454603, 36.571978], [1.674809, 4.485818, 44.703243], [4.477956, 3.987786, 27.87965], [4.456135, 4.009243, 36.040474], [4.48696, 3.96536, 44.305793], [5.48389, 5.620416, 21.925239], [5.306102, 5.580377, 30.17078], [5.299433, 5.579877, 38.352774], [5.442749, 5.622311, 46.556054], [3.160142, 2.756961, 30.171368], [3.164819, 2.758377, 38.352774], [3.051337, 2.791326, 46.53131], [5.667244, 5.618696, 24.033854], [5.642876, 5.642673, 32.21313], [5.638481, 5.640956, 40.395071], [2.815356, 2.813895, 24.035558], [2.821376, 2.821173, 32.21313], [2.825104, 2.819333, 40.395305], [2.81972, 2.834426, -0.000876], [5.640494, 5.63999, 28.124934], [5.642876, 5.642673, 36.306226], [5.654005, 5.626215, 44.489582], [2.82968, 2.821483, 28.124752], [2.821376, 2.821173, 36.306226], [2.807247, 2.804137, 44.491801], [2.843157, 5.516353, 26.048885], [2.849864, 5.490546, 34.259678], [2.841922, 5.491869, 42.450042], [5.631593, 2.679001, 26.060726], [5.614388, 2.669046, 34.259678], [5.6209, 2.671101, 42.450608], [2.816872, 0.109774, 22.03493], [2.794481, 0.150569, 30.161547], [2.792888, 0.1518, 38.352774], [2.832883, 0.048606, 46.56652], [0.028984, 2.970686, 30.160713], [0.028364, 2.9733, 38.352774], [-0.015464, 2.868894, 46.568449]]}}, "run_times": ["r²SCAN relaxation of a strained layer in the DFT code, 4 runs (20 atoms): 29 to 62 s each on 16 vCPUs (AMD EPYC, Intel Xeon).", "r²SCAN bands and permittivity of a strained layer in the DFT code (20 atoms): 100 s on 16 vCPUs (Intel Xeon).", "r²SCAN, HSE06, dielectric-dependent hybrid and spin–orbit levels of a strained layer in the DFT code, 2 runs (20 atoms): 91 to 136 s each on 16 vCPUs (AMD EPYC).", "r²SCAN bands and permittivity of a strained layer in the DFT code (20 atoms): 262 s on 16 vCPUs (AMD EPYC).", "r²SCAN relaxation of the superlattice (120 atoms): 613 s on 16 vCPUs (Intel Xeon)."]}